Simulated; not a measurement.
{"formula": "Yb2Pb", "space_group": "P6_3/mmc", "property": "surface energy and work function", "of": {"face": "(0 0 0 1)", "termination": "half a plane of Yb, with YbPb at 1.74 Å beneath it as cut"}, "method": {"name": "r²SCAN on a slab", "program": "dft"}, "notes": ["The cut leaves half of one plane on each side, and a face that ends in a whole plane can have very different values.", "The cut breaks 19.9 Yb–Pb (3.47 to 3.56 Å) and 15.9 Yb–Yb (3.47 to 3.56 Å) bonds per nm², for the two new faces together.", "The slab is bare and stoichiometric. A learned potential (PET-OMat) chose its cut and starting positions, from which r²SCAN relaxed it.", "The values leave out spin–orbit coupling.", "The remaining notes are on the crystal's structure and ground state.", "r²SCAN binds trivalent Yb too weakly, by about 0.6 eV for each Yb atom beyond its usual error, and divalent YbCl₂ by 0.4, in our tests against measurement. It also puts Yb's filled 4f levels too high, which narrows the gap of a compound of divalent Yb or closes it."], "caution": "Some of these results are doubtful; see the notes after them.", "structure": {"cell": {"a": 5.387, "c": 6.945}, "sites": [["Yb", "2a", 0, 0, 0], ["Yb", "2c", "1/3", "2/3", 0.25], ["Pb", "2d", "1/3", "2/3", 0.75]], "relaxed_in": "r²SCAN", "starting_structure": "a calculated one from the Materials Project", "slab": {"atoms": 24, "thickness_A": 13.9, "surface_cell": {"a": 5.39, "b": 9.33, "gamma": 90.0}}}, "values": {"surface_energy_J_per_m2": null, "work_function_eV": null}, "ground_state": {"method": "r²SCAN", "program": "dft", "energy_above_hull_meV_per_atom": 0, "magnetic_order": "none"}, "notes_on_the_results": {"notes": ["More than 3.5 Å below the face, neighbouring atoms move 0.5 Å against each other as the slab relaxes, so it may no longer be a piece of this crystal. So its figures are unreliable, and none is given as a value.", "The remaining notes are on the crystal's structure and ground state.", "The crystal's relaxation began in space group Pnma with 12 atoms in the primitive cell, and ended within 0.03 Å of the higher symmetry of space group P6_3/mmc.", "Spin–orbit coupling takes the ground state's density of states at the Fermi level from 0.58 to 7.12 per eV per atom. So large a change may come from a sharp peak, and is then unreliable."], "on_the_method": {"known_error": "None applies, since it gives no value."}}, "run_times": {"this_property": ["The learned potential PET-OMat, first guess at the structure, which DFT may not use (6 atoms): 9 s on 4 vCPUs (AMD EPYC).", "The learned potential PET-OMat, screening and relaxations of candidate slabs, 3 runs (at most 112 atoms): from 26 s (1 face) to 3.1 min (13 faces) on 16 vCPUs (AMD EPYC), summing to 4.1 min.", "r²SCAN relaxation in a fixed cell, 5 runs (cell with vacuum, 5 steps): from 19 s (12 atoms, 49 k-points) to 4.3 min (36 atoms, 24 k-points) on 16 vCPUs, summing to 7.4 min.", "r²SCAN single point, 6 runs: from 21 s (12 atoms, 660 k-points) to 62 s (36 atoms, 48 k-points, cell with vacuum) on 16 vCPUs, summing to 3.7 min.", "r²SCAN single point, 4 runs: from 23 s (6 atoms, 1,210 k-points) to 89 s (6 atoms, 1,232 k-points) on 4 vCPUs (Intel Xeon), summing to 4.0 min.", "Together these used 4.3 vCPU-hours.", "These runs were for 5 cuts of its faces together."]}}